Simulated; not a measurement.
{"formula": "Bi2Mo3O12", "space_group": "P2_1/c", "property": "Seebeck coefficient against doping and temperature", "of": {"carriers": "holes"}, "method": {"name": "Boltzmann equation at a constant relaxation time, on HSE06's bands without spin–orbit coupling, as our own script fitted them to its levels and r²SCAN's", "program": "The DFT code and BoltzTraP2 26.3.1", "known_error": "In our only tests with gaps over 1 eV in r²SCAN, on three oxides and TiCoSb, whose gaps reach 2.2 eV, it fell short of all 14 measured coefficients, typically by a third. Those tests were with spin–orbit coupling. Our checks add no k-points between the lines that a note describes, so a value can occasionally be off by several times what they show, above all where many bands cross near an edge, as in a supercell."}, "notes": ["Each mass is that of one parabolic band with as many holes and the same conductivity or Seebeck coefficient.", "The values without an axis are for grains of all orientations side by side. In so low a symmetry the axes are the conductivity's principal ones, which are found anew at each doping and temperature.", "While one sign of carrier conducts, the coefficient depends on how the relaxation time changes with energy, and not on its length. The second set of values has scattering in proportion to the density of states, which in doped crystals missed measurements by more, nearly always falling short, and sometimes had the wrong sign.", "The highest power factor is sought among the dopings of 10¹⁷ to 10²¹ per cm³ that give the coefficient the carriers' own sign, and leave the Fermi level within 0.5 eV of the gap.", "Doping only moves the Fermi level in the static crystal's bands, which is crude at 10²¹ per cm³. Phonon drag and polarons are left out, and whether the crystal can be so doped or so heated isn't calculated.", "The remaining notes are on the crystal's structure and ground state.", "With spin–orbit coupling a gap in r²SCAN is usually too narrow, so it needn't be nearer the real one than the gap without."], "caution": "Some of these results are doubtful; see the notes after them.", "structure": {"cell": {"a": 7.709, "b": 11.463, "c": 11.951, "beta": 114.61}, "sites": [["Bi", "4e", 0.09, 0.1294, 0.4181], ["Bi", "4e", 0.2634, 0.6329, 0.7562], ["Mo", "4e", 0.0435, 0.6139, 0.4191], ["Mo", "4e", 0.2601, 0.1321, 0.8006], ["Mo", "4e", 0.4241, 0.6501, 0.1073], ["O", "4e", 0.0444, 0.2087, 0.8007], ["O", "4e", 0.0606, 0.0542, 0.2394], ["O", "4e", 0.1276, 0.2108, 0.0783], ["O", "4e", 0.1345, 0.5493, 0.5777], ["O", "4e", 0.1564, 0.0584, 0.6603], ["O", "4e", 0.2219, 0.6962, 0.1489], ["O", "4e", 0.2319, 0.7043, 0.4328], ["O", "4e", 0.2962, 0.5606, 0.9791], ["O", "4e", 0.3035, 0.0289, 0.9111], ["O", "4e", 0.3754, 0.2069, 0.4284], ["O", "4e", 0.4568, 0.0503, 0.2799], ["O", "4e", 0.4881, 0.185, 0.7973]], "relaxed_in": "r²SCAN", "starting_structure": "a calculated one from the Materials Project"}, "values": {"net_doping_per_cm3": [1e+18, 1e+19, 1e+20, 1e+21], "seebeck_coefficient_microvolt_per_K": {"300 K": [610, 412, 219, 62], "600 K": [689, 491, 294, 111], "900 K": [730, 531, 334, 142]}, "seebeck_coefficient_with_scattering_by_density_of_states_microvolt_per_K": {"300 K": [564, 366, 171, 34], "600 K": [648, 450, 254, 89], "900 K": [704, 506, 310, 134]}, "seebeck_coefficient_by_axis_microvolt_per_K": {"best conducting": {"300 K": [607, 409, 215, 68], "600 K": [693, 494, 298, 119], "900 K": [738, 540, 342, 153]}, "second": {"300 K": [612, 414, 220, 52], "600 K": [683, 485, 288, 102], "900 K": [719, 521, 323, 128]}, "third": {"300 K": [null, null, null, null], "600 K": [null, null, null, null], "900 K": [null, null, null, null]}}, "conductivity_over_relaxation_time_1e18_per_ohm_m_s": {"300 K": [0.016, 0.16, 1.5, 10], "600 K": [0.012, 0.12, 1.1, 8.7], "900 K": [0.0092, 0.092, 0.9, 7.6]}, "conductivity_over_relaxation_time_by_axis_1e18_per_ohm_m_s": {"best conducting": {"300 K": [0.025, 0.25, 2.4, 16], "600 K": [0.018, 0.18, 1.7, 14], "900 K": [0.015, 0.15, 1.4, 12]}, "second": {"300 K": [0.016, 0.16, 1.5, 9.8], "600 K": [0.011, 0.11, 1.1, 8.1], "900 K": [0.0086, 0.085, 0.83, 6.7]}, "third": {"300 K": [null, null, null, null], "600 K": [null, null, null, null], "900 K": [null, null, null, null]}}, "fermi_level_below_the_valence_band_top_eV": {"300 K": [-0.13, -0.07, 0.0, 0.11], "600 K": [-0.31, -0.19, -0.07, 0.09], "900 K": [-0.51, -0.33, -0.15, 0.06]}, "conductivity_mass_in_electron_masses": {"300 K": [1.8, 1.8, 1.8, 2.7], "600 K": [2.4, 2.4, 2.5, 3.2], "900 K": [3.1, 3.1, 3.1, 3.7]}, "seebeck_mass_in_electron_masses": {"300 K": [2.5, 2.5, 2.4, 2.1], "600 K": [2.3, 2.3, 2.3, 2.0], "900 K": [2.1, 2.1, 2.1, 1.9]}, "highest_power_factor_over_relaxation_time_1e10_W_per_m_K2_s": {"300 K": 7.9, "600 K": 13, "900 K": 16}, "doping_at_that_power_factor_per_cm3": {"300 K": 2e+20, "600 K": 4e+20, "900 K": 6e+20}, "seebeck_coefficient_at_that_power_factor_microvolt_per_K": {"300 K": 165, "600 K": 178, "900 K": 185}, "gap_of_these_bands_eV": 3.68}, "ground_state": {"method": "r²SCAN", "program": "dft", "energy_above_hull_meV_per_atom": 0, "magnetic_order": "none"}, "notes_on_the_results": {"notes": ["The bands are r²SCAN's, corrected by a fit to HSE06's own levels at 33 k-points. Near the edges the fit misses a point that is left out of it by about 4 meV, on average.", "The bands have a gap of 3.68 eV, against a gap of 2.91 eV in r²SCAN.", "Within 0.3 eV of their top, the valence bands have maxima at a point near k = (0.12, 0, 0.38) (2 valleys) and at the zone-boundary point k = (0, 0.5, 0) (one valley, 0.24 eV lower). Here k is in the reciprocal axes of the conventional cell. Valleys with a barrier of under 15 meV between them count as one. Where two bands cross, the interpolation can make the crossing look like a valley.", "These bands leave out spin–orbit coupling, which in so large a cell could need more than the 108 GiB of memory that we gave a run. It would change the coefficient wherever it splits or moves a band's edge. In the DFT code's r²SCAN, the bands have a gap of 2.72 eV with it, and a gap of 2.90 eV without.", "The sums count the calculated bands' states within 1.2 eV of the band edges, with BoltzTraP2's limit on the Fermi function's argument (fd._FD_XMAX) set to 60. For the second set, our script finds the mean squared velocity at each energy in bins of 0.005 meV, on up to eight randomly shifted k-meshes.", "BoltzTraP2 interpolated the bands from 459 k-points that symmetry leaves distinct, and misses further points near the edges by about 2 meV. The crystal's lattice planes lie up to 11.5 Å apart, so each k-point near a band edge was put on a line of 16 across the zone, at right angles to those planes. As a check, the sums were repeated with lines of half as many, and with a Fourier series that is smoother from one line to the next, each time with other random shifts. That changes the given tables of Seebeck coefficients and conductivities by 2% or less, with a coefficient's size taken as at least 86 μV/K and at most 500. Any that it changes by over 5%, or doesn't give, is null, as is an axis's coefficient wherever its conductivity is. So is any mass or power factor that rests on one, or itself changes by over 10%, or whose best doping isn't settled.", "The remaining notes are on the crystal's structure and ground state.", "The ground state's band edges weren't searched for again with spin–orbit coupling, so its gap with that may be too wide.", "Without spin–orbit coupling, a wide gap in r²SCAN of an oxide of Bi is typically within about 10% of the measured edge of absorption."]}, "run_times": {"this_property": ["r²SCAN single point with band energies, 6 runs (68 atoms, 12 k-points): from 13 s (bands at 3 k-points) to 59 s (bands at 51 k-points) on 16 vCPUs (AMD EPYC), summing to 3.5 min.", "Gaussian-process model of a hybrid's correction to the bands, 3 runs: 1 to 2 s each on 4 vCPUs (Intel Xeon), summing to 4 s.", "HSE06 single point with band energies, 5 runs (68 atoms, 4 k-points, bands at 6 k-points, light settings): 41 to 51 s each on 32 vCPUs, summing to 3.8 min.", "r²SCAN single point with band energies, 7 runs (68 atoms, 12 k-points): from 55 s to 3.0 min (both of those: bands at 50 k-points) on 16 vCPUs (Intel Xeon), summing to 12 min.", "BoltzTraP2, band interpolation and Boltzmann transport, 3 runs (68 atoms, 46 bands): from 24 s (250 irreducible k-points) to 31 s (459 irreducible k-points) on 4 vCPUs (AMD EPYC), summing to 81 s.", "BoltzTraP2, band interpolation and search for valleys (68 atoms, 46 bands, 114 irreducible k-points): 2 s on 4 vCPUs (AMD EPYC).", "Together these used 6.4 vCPU-hours."]}}